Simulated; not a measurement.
{"material": "amorphous La₅₀Ta₅₀ oxide", "family": "optical oxide films and glasses", "design": {"base": "La", "second": "Ta", "second_percent": 50, "third": null, "third_percent": 0, "fourth": null, "fourth_percent": 0}, "nominal_atomic_percent": {"La": 16.67, "O": 66.67, "Ta": 16.67}, "method": "One cell of this glass, which learned potentials quenched from the melt and DFT then relaxed. One cell's values scatter about the glass's. Springs kept the hot anions from pairing. So fast a quench leaves more disorder than a real glass has, and the composition may really crystallise or unmix. VASP then calculated the cells in r²SCAN+rVV10 at one k-point, without spin. A cell counts as relaxed if no force is over 0.15 eV/Å. A learned potential proposes how the ions follow a strain or a field, and directions in which it slides are pinned. That can leave one cell's modulus a fifth too high. The moduli are Voigt's averages, an upper bound. Neighbours are counted within 1.32 times the cation's usual distance to its three nearest anions, and their means are over the cations. The mean bond length averages each kind of bond's median. The formation energy is from the elements' crystals and molecules, whose runs had their own cutoff and k-meshes, with no correction. The electrons' responses are plain r²SCAN's. The spectrum is of independent electrons on a finer mesh, with the empty bands raised by HSE06's shift. Tauc's line is fitted where α is 30,000 to 200,000 per cm, and no gap is given where it ends well below the cells' lowest transitions. The index is at 633 nm, from ε∞ in a finite field, with that spectrum's dispersion.", "check_against_measurements": {"summary": "Against measurements on dense films and bulk glasses of oxides and oxynitrides, this method's mean error, and its root-mean-square error in a change, were: density 1% low and 5% (45 cases); Young's modulus 18% low and 21% (29 cases); index 1% high and 3% (34 cases); dielectric constant κ 3% low and 37% (76 cases); Tauc gap 13% low and 23% (31 cases, and 1 with no value). Over amorphous materials of all sorts, they were 1% high and 2% for 50 bond lengths, and 1% high and 13% for 53 coordination numbers. No formation energy or thermal conductivity was compared.", "properties": {"density": {"bar": "met", "least_change_taken_as_resolved": "12%"}, "Young's modulus": {"bar": "missed, with an error in a change of 21% (23% among films), against a bar of 11% and 64% for predicting no change", "least_change_taken_as_resolved": "26%"}, "refractive index": {"bar": "missed, with an error in a change of 4.1% among films, against a bar of 3.5% and 19% for predicting no change", "least_change_taken_as_resolved": "7%"}, "dielectric constant κ": {"bar": "missed, with an error in a change of 37% (45% among films), against a bar of 15% and 90% for predicting no change", "least_change_taken_as_resolved": "57%"}, "Tauc gap": {"bar": "missed, with an error in a change of 23%, against a bar of 9% and 39% for predicting no change", "least_change_taken_as_resolved": "26%"}, "mean bond length": {"bar": "missed, with an error in a change of 2.7% among films, against a bar of 2% and 22% for predicting no change", "least_change_taken_as_resolved": "4%"}, "mean coordination number": {"bar": "missed, with an error in a change of 13% (15% among films), against a bar of 10% and 69% for predicting no change", "least_change_taken_as_resolved": "17%"}}}, "known_limit": "In the comparison with measurements, five of nine films with much La or Zr had a calculated κ of 1.6 to 1.8 times the measured one, though two of LaLuO₃ had a third too little. So a rise in κ that comes from adding either may not be real.", "atoms_in_the_cell": {"La": 17, "O": 68, "Ta": 17}, "density_g_per_cm3": 7.38, "youngs_modulus_gpa": 94.538, "mean_coordination": 6.765, "mean_bond_length_angstrom": 2.282, "formation_energy_ev_per_atom": -3.436, "static_dielectric_constant": 21.497, "refractive_index": 2.098, "tauc_gap_ev": 4.801, "bulk_modulus_gpa": 93.39, "shear_modulus_gpa": 35.506, "electronic_dielectric_constant": 4.249, "hse06_gap_between_levels_at_gamma_ev": 4.46, "failures": [], "structure_from_the_learned_potential": {"cubic_cell_side_angstrom": 11.413, "positions_angstrom": {"La": [[1.294, 6.222, 8.603], [4.289, 7.95, 7.909], [5.591, 10.525, 1.842], [7.034, 6.864, 5.032], [7.374, 8.584, 9.983], [0.987, 2.985, 6.626], [3.18, 4.112, 11.045], [8.463, 0.901, 8.544], [9.255, 9.153, 2.73], [8.478, 4.122, 11.069], [9.188, 4.954, 7.208], [9.367, 5.128, 3.083], [6.665, 3.048, 3.187], [11.128, 9.942, 10.268], [0.332, 6.786, 5.067], [3.582, 7.599, 4.562], [3.761, 0.833, 4.672]], "O": [[4.468, 6.436, 0.638], [5.426, 6.968, 3.112], [5.197, 9.103, 9.685], [2.676, 4.598, 6.85], [3.827, 1.936, 9.841], [7.501, 9.934, 7.674], [7.436, 4.729, 4.52], [8.814, 10.841, 10.422], [7.469, 1.596, 10.758], [5.131, 0.048, 6.62], [6.136, 11.191, 4.146], [0.01, 5.28, 6.92], [7.969, 0.503, 6.113], [2.711, 7.646, 2.372], [9.205, 7.694, 7.912], [4.936, 11.3, 11.03], [10.389, 4.321, 9.341], [1.857, 10.977, 10.877], [9.736, 8.532, 0.47], [5.53, 1.714, 1.332], [2.83, 3.875, 1.854], [3.784, 9.873, 3.438], [1.592, 6.152, 0.169], [8.088, 9.176, 5.267], [8.679, 2.443, 1.436], [6.616, 8.529, 0.879], [5.6, 3.715, 10.673], [3.652, 9.366, 0.845], [6.038, 1.226, 8.798], [6.863, 6.257, 10.774], [0.598, 10.845, 2.873], [9.454, 6.402, 5.194], [1.219, 2.309, 11.363], [4.88, 5.959, 5.818], [9.892, 2.004, 10.51], [10.881, 9.161, 5.791], [3.359, 10.796, 8.55], [2.286, 2.707, 4.616], [10.105, 10.494, 8.024], [1.373, 8.923, 4.074], [2.261, 7.479, 6.811], [0.023, 4.55, 3.93], [2.416, 5.546, 4.165], [6.435, 6.797, 8.128], [2.69, 0.259, 1.957], [8.871, 2.515, 3.972], [10.832, 7.256, 2.581], [0.313, 1.672, 8.478], [8.013, 11.035, 1.719], [9.824, 11.06, 4.261], [3.422, 2.07, 6.922], [0.631, 2.3, 2.554], [4.113, 5.855, 9.326], [7.957, 7.172, 2.717], [1.601, 4.006, 9.348], [7.661, 4.335, 8.92], [2.729, 8.338, 10.076], [2.01, 11.057, 5.552], [11.315, 7.582, 10.103], [1.071, 8.771, 0.924], [10.111, 5.534, 0.658], [5.405, 4.011, 7.751], [5.455, 8.825, 5.835], [10.775, 0.18, 0.79], [4.957, 3.006, 4.834], [7.112, 4.906, 1.66], [9.595, 2.572, 6.743], [11.376, 1.087, 5.453]], "Ta": [[0.093, 2.861, 9.825], [5.593, 1.789, 10.862], [0.363, 10.623, 4.831], [9.442, 1.352, 5.224], [3.492, 10.155, 10.4], [1.038, 1.025, 1.364], [4.267, 1.01, 8.173], [6.544, 10.406, 5.812], [8.915, 0.801, 0.551], [4.36, 4.209, 6.241], [1.766, 3.969, 3.376], [11.065, 7.156, 0.612], [2.159, 9.649, 2.423], [5.988, 5.321, 9.206], [2.928, 7.452, 0.505], [9.25, 9.223, 6.947], [6.402, 6.714, 1.539]]}}, "structure_relaxed_by_dft": {"cubic_cell_side_angstrom": 11.366, "positions_angstrom": {"La": [[1.261, 6.211, 8.59], [4.276, 7.93, 7.865], [5.568, 10.5, 1.836], [6.984, 6.831, 5.016], [7.38, 8.561, 9.945], [0.944, 3.002, 6.588], [3.153, 4.084, 10.979], [8.441, 0.913, 8.507], [9.207, 9.102, 2.732], [8.454, 4.089, 11.011], [9.113, 4.937, 7.157], [9.34, 5.092, 3.086], [6.64, 3.007, 3.176], [11.098, 9.896, 10.22], [0.337, 6.759, 5.064], [3.572, 7.555, 4.524], [3.742, 0.814, 4.633]], "O": [[4.473, 6.39, 0.631], [5.392, 6.902, 3.097], [5.152, 9.085, 9.663], [2.618, 4.634, 6.781], [3.801, 1.955, 9.811], [7.465, 9.897, 7.63], [7.454, 4.692, 4.567], [8.766, 10.769, 10.387], [7.454, 1.602, 10.717], [5.098, 0.062, 6.603], [6.096, 11.195, 4.122], [11.34, 5.274, 6.903], [7.939, 0.513, 6.082], [2.713, 7.6, 2.343], [9.149, 7.655, 7.934], [4.908, 11.27, 11.006], [10.329, 4.303, 9.321], [1.844, 10.987, 10.913], [9.668, 8.467, 0.465], [5.527, 1.713, 1.342], [2.84, 3.831, 1.83], [3.794, 9.803, 3.426], [1.57, 6.115, 0.148], [8.049, 9.146, 5.224], [8.661, 2.439, 1.429], [6.595, 8.51, 0.889], [5.579, 3.729, 10.64], [3.635, 9.32, 0.832], [6.01, 1.217, 8.786], [6.857, 6.232, 10.735], [0.628, 10.819, 2.865], [9.401, 6.475, 5.203], [1.212, 2.33, 11.305], [4.851, 5.923, 5.805], [9.864, 1.954, 10.453], [10.858, 9.099, 5.787], [3.295, 10.802, 8.528], [2.304, 2.723, 4.6], [10.062, 10.436, 7.994], [1.371, 8.879, 4.046], [2.238, 7.47, 6.801], [0.006, 4.486, 3.999], [2.387, 5.536, 4.108], [6.417, 6.757, 8.072], [2.729, 0.272, 1.996], [8.861, 2.51, 3.926], [10.814, 7.205, 2.578], [0.303, 1.631, 8.412], [7.984, 10.985, 1.738], [9.799, 10.979, 4.265], [3.397, 2.121, 6.876], [0.64, 2.306, 2.509], [4.08, 5.853, 9.299], [7.927, 7.129, 2.717], [1.598, 3.971, 9.243], [7.605, 4.281, 8.86], [2.682, 8.329, 10.014], [2.033, 10.992, 5.571], [11.25, 7.567, 10.05], [1.064, 8.716, 0.919], [10.087, 5.475, 0.676], [5.322, 3.989, 7.738], [5.42, 8.806, 5.794], [10.732, 0.166, 0.82], [4.947, 2.979, 4.788], [7.093, 4.865, 1.669], [9.571, 2.577, 6.703], [11.357, 1.09, 5.395]], "Ta": [[0.1, 2.835, 9.762], [5.573, 1.793, 10.813], [0.39, 10.562, 4.822], [9.424, 1.351, 5.186], [3.476, 10.127, 10.35], [1.071, 1.0, 1.33], [4.235, 1.041, 8.124], [6.52, 10.386, 5.787], [8.886, 0.792, 0.554], [4.295, 4.165, 6.204], [1.745, 3.94, 3.337], [11.024, 7.112, 0.615], [2.169, 9.608, 2.397], [5.952, 5.293, 9.174], [2.928, 7.411, 0.478], [9.211, 9.155, 6.914], [6.383, 6.676, 1.517]]}}, "run_times": ["melt and quench on the learned potential PET-MAD-S 1.6, 4 runs (102 atoms): 7,654 to 8,829 s each on 4 vCPUs (AMD EPYC).", "r²SCAN+rVV10 relaxation in VASP, 6 runs (102 atoms): 805 to 7,633 s each on 16 vCPUs (AMD EPYC, Intel Xeon).", "r²SCAN response to a field in VASP, 4 runs (102 atoms): 2,048 to 4,645 s each on 16 vCPUs (AMD EPYC, Intel Xeon).", "r²SCAN+rVV10 force constants in VASP, 4 runs (102 atoms): 1,129 to 1,712 s each on 16 vCPUs (AMD EPYC, Intel Xeon).", "r²SCAN+rVV10 elastic constants in VASP, 6 runs (102 atoms): 863 to 3,049 s each on 16 vCPUs (AMD EPYC, Intel Xeon).", "HSE06 levels in VASP, 4 runs (102 atoms): 391 to 412 s each on 16 vCPUs (AMD EPYC, Intel Xeon).", "r²SCAN optical spectrum in VASP, 4 runs (102 atoms): 1,041 to 1,509 s each on 16 vCPUs (AMD EPYC, Intel Xeon).", "melt and quench on the learned potential PET-MAD-S 1.6 (with VASP's single points, to correct its pressure), 2 runs (102 atoms): 9,979 to 10,361 s each on 4 vCPUs (AMD EPYC)."]}